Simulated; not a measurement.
{"formula": "LaNiPdAl", "space_group": "P6_3mc", "property": "orbital make-up of the electronic states", "method": {"name": "r²SCAN, with Löwdin's projections of the states", "program": "our DFT code", "known_error": "In our tests on 61 crystals, our DFT code and VASP agreed within 0.05 eV on a centre and 1 point on a share nine times in ten, but another choice of orbitals often changes a share by 10 to 60% of itself, and typically moves a centre by 0.1 eV, or by 0.3 for an early metal's d and 0.7 for a metal's p."}, "notes": ["Our DFT code projects the states on free atoms' orbitals, made orthogonal by Löwdin's method, and our own script averages over energy, so counts and shares are approximate.", "A shell's centre is the mean energy of the middle 80% of its filled states, over all its element's atoms, and its marks are the means around their 10% and 90% points. Its count includes its share of the bonds, so a formally empty shell has one too.", "Energies are from the Fermi level, and states are counted down to −12 eV, or −17 for La 5d and Al 3p. A shell may have gaps between its marks, so its centre is a mean and needn't be a level. Weight in a distant band can pull a mark far out, and the centre too.", "Densities of states are of both spins, and are converged to about 5%, except beside narrow peaks and in dips. Those at the Fermi level are averaged over about 0.1 eV, so beside a steep edge they take in its tail.", "The rest of the states lies in shells that aren't named, such as most elements' outer s, or in no orbital, as between the atoms. Most metals' empty p shells aren't projected on, so their neighbours' counts and shares take in part of that weight.", "The d shell of La is wide enough to take in part of the neighbours' states, so its weight in the filled states and at the Fermi level can be too high.", "The f shell of La is empty in the free atom, so its count is mixed in from other states, and its weight in the filled states and at the Fermi level depends much on the projection."], "values": {"filled_shells": {"La 5d": {"electrons_per_atom": 2.1, "centre_eV": -2.4, "lower_mark_eV": -5.6, "upper_mark_eV": -0.4}, "La 4f": {"electrons_per_atom": 0.2, "centre_eV": -1.95, "lower_mark_eV": -4.3, "upper_mark_eV": -0.3}, "Ni 3d": {"electrons_per_atom": 8.9, "centre_eV": -1.72, "lower_mark_eV": -3.0, "upper_mark_eV": -1.1}, "Pd 4d": {"electrons_per_atom": 9.3, "centre_eV": -3.73, "lower_mark_eV": -4.9, "upper_mark_eV": -2.0}, "Al 3p": {"electrons_per_atom": 2.2, "centre_eV": -2.76, "lower_mark_eV": -5.1, "upper_mark_eV": -0.5}}, "states_at_the_fermi_level_per_eV_per_atom": 0.6, "mean_states_per_eV_per_atom_in_ranges_from_the_fermi_level": {"−1.5 to 0 eV": 0.96, "−0.3 to 0 eV": 0.47, "0 to 0.3 eV": 0.69, "0 to 1.5 eV": 0.65}, "shares_at_the_fermi_level_percent": {"La 5d": 29, "Al 3p": 26, "Ni 3d": 17, "Pd 4d": 7, "La 4f": 4, "the rest": 18}, "states_at_the_fermi_level_per_eV_per_atom_of_its_element": {"La 5d": 0.69, "La 4f": 0.096, "Ni 3d": 0.42, "Pd 4d": 0.16, "Al 3p": 0.62}}, "structure": {"cell": {"a": 4.297, "c": 9.879}, "sites": [["La", "2b", "1/3", "2/3", 0], ["Ni", "2b", "1/3", "2/3", 0.302], ["Pd", "2b", "1/3", "2/3", 0.6949], ["Al", "2a", 0, 0, 0.2592]], "relaxed_in": "r²SCAN", "starting_structure": "a calculated one from the Open Quantum Materials Database"}, "ground_state": {"method": "r²SCAN", "program": "our DFT code", "energy_above_hull_meV_per_atom": 85, "magnetic_order": "none"}, "notes_on_the_results": {"notes": ["Within 1.5 eV of the Fermi level the density of states, per eV and atom and averaged over about 0.1 eV, is highest (3.73) at −1.45 eV. It stays above half of that from −1.68 to −1.32 eV, which reaches beyond those 1.5 eV. Within 1.5 eV of the Fermi level it is lowest (0.27) at +1.30 eV."]}, "run_times": {"this_property": ["Our DFT code, r²SCAN single point with density of states (8 atoms, 400 k-points, 2,268-point k-mesh for the density of states): 40 s on 4 vCPUs (AMD EPYC)."]}}